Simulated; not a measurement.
{"formula": "Ba2YbUO6", "space_group": "P-1", "property": "orbital make-up of the electronic states", "method": {"name": "r²SCAN+U (U = 1 eV on uranium), with Löwdin's projections of the states", "program": "dft", "known_error": "We haven't tested it with a U on an f shell, and without a U another choice of orbitals often changes a share by 10 to 60% of itself, and typically moves a centre by 0.1 eV, or by 0.3 for an early metal's d and 0.7 for a metal's p."}, "notes": ["The DFT code projects the states on free atoms' orbitals, made orthogonal by Löwdin's method, and our own script averages over energy, so counts and shares are approximate.", "A shell's centre is the mean energy of the middle 80% of its filled states, over all its element's atoms, and its marks are the means around their 10% and 90% points. Its count includes its share of the bonds, so a formally empty shell has one too.", "What a shell has below the lowest energy that is counted, as in the 2s bands of N, O and F, is left out, so its count can be short.", "Energies are from the valence-band top, and states are counted down to −12 eV, or −17 for Ba 5p. A shell may have gaps between its marks, so its centre is a mean and needn't be a level. Weight in a distant band can pull a mark far out, and the centre too.", "The U lowers the filled states of the shell that it acts on and raises the empty ones, so these figures depend on its size.", "In reality the 5f states of U are much changed by spin–orbit coupling and by correlation, which are left out, so their figures are only a rough guide.", "The shares of the highest filled and the lowest empty state are means over any states that are degenerate with them. Those within 0.3 eV can differ, since a flatter band nearby can outweigh that state.", "The rest of the states lies in shells that aren't named, such as most elements' outer s, or in no orbital, as between the atoms. Most metals' empty p shells aren't projected on, so their neighbours' counts and shares take in part of that weight.", "The empty d shell of Ba is projected on for the shares, and not for the counts.", "The d shells of Ba, Yb and U are wide enough to take in part of the neighbours' states, so their weight in the filled states can be too high.", "These states are calculated without spin–orbit coupling, which would split Ba 5p and Yb 4f.", "The remaining notes are on the crystal's structure and ground state.", "The crystal's structure is within 0.1 Å of space group C2/m.", "r²SCAN binds trivalent Yb too weakly, by about 0.6 eV for each Yb atom beyond its usual error, and divalent YbCl₂ by 0.4, in our tests against measurement. It also puts Yb's filled 4f levels too high, which narrows the gap of a compound of divalent Yb or closes it.", "The ground state's moments on uranium are the spins alone, without the orbital moments that spin–orbit coupling brings. The real moments on uranium, and their order, may be quite different, or they may vanish.", "Beside the open 4f shell of trivalent Ce, Eu or Yb, the gap in r²SCAN+U usually opens at the 4f levels, and was 4 to 8 times too narrow in our tests on five oxides.", "r²SCAN+U can choose the wrong magnetic order, or give one to a crystal that really has none."], "caution": "The crystal's structure or ground state is in some doubt; see the notes after the results.", "values": {"filled_shells": {"Ba 5p": {"electrons_per_atom": 5.9, "centre_eV": -12.01, "lower_mark_eV": -12.2, "upper_mark_eV": -11.2}, "Yb 5d": {"electrons_per_atom": 1.2, "centre_eV": -3.45, "lower_mark_eV": -4.4, "upper_mark_eV": -2.4}, "Yb 4f": {"electrons_per_atom": 13.0, "centre_eV": -2.01, "lower_mark_eV": -3.2, "upper_mark_eV": -1.0}, "U 6d": {"electrons_per_atom": 1.6, "centre_eV": -3.84, "lower_mark_eV": -4.5, "upper_mark_eV": -3.0}, "U 5f": {"electrons_per_atom": 2.6, "centre_eV": -1.6, "lower_mark_eV": -3.3, "upper_mark_eV": 0.0}, "O 2p": {"electrons_per_atom": 4.9, "centre_eV": -2.86, "lower_mark_eV": -4.2, "upper_mark_eV": -1.6}}, "shares_within_0.3_eV_of_the_valence_band_top_percent": {"U 5f": 99}, "shares_within_0.3_eV_of_the_conduction_band_bottom_percent": {"Yb 4f": 90, "O 2p": 6, "U 5f": 2, "the rest": 1}, "shares_of_the_highest_filled_state_percent": {"U 5f": 98, "Ba 5d": 1, "the rest": 1}, "shares_of_the_lowest_empty_state_percent": {"Yb 4f": 91, "U 5f": 4, "O 2p": 2, "Ba 5d": 1}}, "structure": {"cell": {"a": 6.1, "b": 6.102, "c": 6.105, "alpha": 60.21, "beta": 60.24, "gamma": 60.63}, "sites": [["Ba", "2i", 0.2546, 0.2453, 0.2511], ["Yb", "1a", 0, 0, 0], ["U", "1h", 0.5, 0.5, 0.5], ["O", "2i", 0.189, 0.3193, 0.741], ["O", "2i", 0.2831, 0.7851, 0.7075], ["O", "2i", 0.296, 0.7761, 0.2118]], "relaxed_in": "r²SCAN+U (U = 1 eV on uranium)", "starting_structure": "a calculated one from the Alexandria database"}, "ground_state": {"method": "r²SCAN+U", "program": "dft", "energy_above_hull_meV_per_atom": 0, "magnetic_order": "ferrimagnetic", "kind_of_order_is_decided_in_this_method": false}, "notes_on_the_results": {"notes": ["The highest energy at which Ba 5p holds most of the states is −11.81 eV, and the next band begins 6.90 eV above that.", "The remaining notes are on the crystal's structure and ground state.", "The crystal's relaxation began in space group I4/m with 10 atoms in the primitive cell, and didn't keep that symmetry.", "The magnetic order is undecided, since the runs disagree on how the lowest states rank.", "Against the structure on which the magnetic orders were first compared, the lowest one's relaxation shifts atoms by up to 0.30 Å.", "The electrons with a U may settle in several states, and this is the lowest that a search found in this cell. An order of f orbitals can distort a crystal far more here than it really does."]}, "run_times": {"this_property": ["r²SCAN+U single point with density of states, with its SCF unconverged, 2 runs (20 atoms, 108 k-points, 726-point k-mesh for the density of states, spin-polarised): 3.9 to 6.4 min each on 16 vCPUs (Intel Xeon).", "r²SCAN+U single point with density of states, 2 runs (20 atoms, 108 k-points, 726-point k-mesh for the density of states, spin-polarised): 4.3 to 6.3 min each on 32 vCPUs (AMD EPYC).", "Together these used 8.4 vCPU-hours.", "Of these, the runs added for the analysis of the shells (methods run: r²SCAN+U) used 5.1 vCPU-hours.", "Of these, the runs added for the analysis of the band edges (methods run: r²SCAN+U) used 3.3 vCPU-hours.", "A calculation may also rest on runs that weren't added for it."]}}